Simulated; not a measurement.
{"formula": "Cr3SeI4Cl3", "space_group": "P3m1", "property": "effective masses", "method": {"name": "r²SCAN+U+rVV10 without spin–orbit coupling or phonons, as the bare bands' conductivity masses, averaged over each edge's carriers at 300 K", "program": "The DFT code and BoltzTraP2 26.3.1", "known_error": "We have no test on magnets, whose masses depend strongly on the functional and the U."}, "notes": ["A carrier's mass is the harmonic mean over directions.", "The distance to the next band is the least at one k-point, among the states within 0.1 eV of the edge.", "A density-of-states mass is that of one band with both spins which would hold as many carriers.", "Spin–orbit coupling on its heavy atoms can change the masses markedly.", "Spin–orbit coupling splits a degenerate valence top, and can make the holes' density-of-states mass lighter.", "The moments are held in their order, which a real crystal may have lost at 300 K. Another order, even of nearly the same energy, can halve or double a heavy mass.", "These masses can depend strongly on the U, and with the same U two codes differed by a quarter in one of our tests. Real carriers in such a crystal may hop as small polarons, which are left out.", "Coordinates of k are in the reciprocal axes of the conventional cell.", "The remaining notes are on the crystal's structure and ground state.", "In our tests on five chlorides and bromides, the gap in r²SCAN with a U was up to 1.5 eV too narrow.", "With spin–orbit coupling a gap in r²SCAN+U+rVV10 is usually too narrow, so it needn't be nearer the real one than the gap without.", "r²SCAN+U+rVV10 can choose the wrong magnetic order, or give one to a crystal that really has none."], "caution": "Some of these results are doubtful; see the notes after them.", "values": {"electron_mass_mₑ": 1.3, "electron_masses_by_direction_mₑ": {"in the ab plane": 0.99, "along c": 3.9}, "electron_density_of_states_mass_mₑ": 3.5, "effective_density_of_conduction_states_at_300_K_per_cm3": 1.6e+20, "conduction_bottom_at": "M", "distance_to_the_next_conduction_band_of_its_spin_eV": 0.01, "distance_to_the_conduction_bottom_of_the_other_spin_eV": 1.32, "hole_mass_mₑ": 1.4, "hole_masses_by_direction_mₑ": {"in the ab plane": 1.0, "along c": 4.9}, "hole_density_of_states_mass_mₑ": 1.8, "effective_density_of_valence_states_at_300_K_per_cm3": 6.2e+19, "valence_top_at": "Γ", "distance_to_the_next_valence_band_of_its_spin_eV": 0.0, "distance_to_the_valence_top_of_the_other_spin_eV": 0.1}, "structure": {"cell": {"a": 7.551, "c": 6.35}, "sites": [["Cr", "3d", 0.1547, 0.8453, 0], ["Se", "1a", 0, 0, 0.2299], ["I", "1b", "1/3", "2/3", 0.7484], ["I", "3d", 0.5012, 0.4988, 0.2384], ["Cl", "3d", 0.8506, 0.1494, 0.7917]], "relaxed_in": "r²SCAN+U+rVV10 (U = 1 eV on Cr)", "starting_structure": "a calculated one, made by putting other elements into a structure from the Materials Project or the Crystallography Open Database and relaxing it with the learned potential PET-OMat"}, "ground_state": {"method": "r²SCAN+U+rVV10", "program": "dft", "energy_above_hull_meV_per_atom": 41, "magnetic_order": "ferromagnetic"}, "notes_on_the_results": {"notes": ["Two bands of one spin meet at the valence top, to within 5 meV.", "HSE06 puts the conduction bottom near k = (0.46, 0, 0.27), so the electrons' masses may differ from these."]}, "run_times": {"this_property": ["r²SCAN+U+rVV10 single point with band energies, 7 runs (11 atoms, 150 k-points, spin-polarised): from 18 s (bands at 2 k-points) to 66 s (bands at 254 k-points) on 16 vCPUs, summing to 5.0 min.", "BoltzTraP2, band interpolation and Boltzmann transport (11 atoms, 8 bands, 494 irreducible k-points): 19 s on 4 vCPUs (Intel Xeon).", "Together these used 81 vCPU-minutes."]}}